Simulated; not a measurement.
{"series": "dissociative adsorption, as the site changes (reaction: GaCl₃(g) → GaCl₂* + Cl*; crystal: Si; face: (001)-2×1 with rebonded SB steps; cover of the other sites: H)", "what_changes": "the site", "about": "These values are gathered from the members' own records, and the series may have further members that aren't given here. A pair of members is compared in the methods that have both. The methods disagree on it if two put it in opposite orders, each by more than any stated margin, and it's otherwise too close to tell if one is within that margin. Signs are counted likewise. A percentage is null where the mean size is within the margin. Agreement between methods doesn't show that they're right.", "quantities": [{"quantity": "the reaction energy, in eV", "methods_and_checks": [{"for": ["at the two atoms of the upper terrace's last dimer (bare Si and bare Si)"], "about": "Plane-wave PAW DFT on slabs in the DFT code, with no zero-point terms. A learned potential proposed the structures, r²SCAN+rVV10 converged them, and any other method is a single point on those. This sort of step missed our check against measurements. Against 3 measured activation energies of hydrides' and HCl's sticking on Si(001) and Ge(001), with zero-point terms added and the lowest of our mechanisms for each, r²SCAN+rVV10 was off by 0.33 eV on average (98% of their mean size), and too low in each. On the same structures the error was 0.26 eV (77%) in HSE06-D3(BJ), 0.21 eV (62%) in rev-vdW-DF2, 0.19 eV (57%) in RPBE. An apparent activation energy of sticking is only a rough measure of the saddle's energy from the gas. RPBE has no dispersion term, so can put a state that dispersion binds, as it does a large adsorbed molecule, far too high. The methods' agreement is therefore also counted without it. A value “on a cluster” is a hybrid's on the slab, corrected to the named method on a cluster that is cut from it, and so isn't independent of that hybrid's."}, {"for": ["at two neighbouring rebonded atoms at a step's foot (bare Si and bare Si)"], "about": "Plane-wave PAW DFT on slabs in the DFT code, with no zero-point terms. A learned potential proposed the structures, r²SCAN+rVV10 converged them, and any other method is a single point on those. This sort of step missed our check against measurements. Against 3 measured activation energies of hydrides' and HCl's sticking on Si(001) and Ge(001), with zero-point terms added and the lowest of our mechanisms for each, r²SCAN+rVV10 was off by 0.33 eV on average (98% of their mean size), and too low in each. On the same structures the error was 0.26 eV (77%) in HSE06-D3(BJ), 0.21 eV (62%) in rev-vdW-DF2, 0.19 eV (57%) in RPBE. An apparent activation energy of sticking is only a rough measure of the saddle's energy from the gas. RPBE has no dispersion term, so can put a state that dispersion binds, as it does a large adsorbed molecule, far too high. The methods' agreement is therefore also counted without it."}], "members": [{"member": "at the two atoms of the upper terrace's last dimer (bare Si and bare Si)", "r²SCAN+rVV10": -2.75, "HSE06-D3(BJ)": -2.87, "rev-vdW-DF2": -2.6, "RPBE": -2.08, "ωB97M-V on a cluster": -2.91}, {"member": "at two neighbouring rebonded atoms at a step's foot (bare Si and bare Si)", "r²SCAN+rVV10": -3.08, "HSE06-D3(BJ)": -3.25, "rev-vdW-DF2": -3.09, "RPBE": -2.36, "ωB97M-V": -3.44}], "agreement": {"margin": 0.03, "all methods but RPBE and ωB97M-V on a cluster": {"on_each_member's_sign": {"agree": 2, "disagree": 0}, "on_each_pair's_order": {"agree": 1, "disagree": 0}}, "all methods": {"on_each_member's_sign": {"agree": 2, "disagree": 0}, "on_each_pair's_order": {"agree": 1, "disagree": 0}}, "HSE06-D3(BJ) against r²SCAN+rVV10": {"on_each_member's_sign": {"agree": 2, "disagree": 0}, "on_each_pair's_order": {"agree": 1, "disagree": 0}, "mean_difference": -0.145, "mean_absolute_difference_as_percent_of_the_mean_size": 5.0, "mean_absolute_difference_in_changes_between_members_as_percent_of_their_mean_size": 15.2}, "rev-vdW-DF2 against r²SCAN+rVV10": {"on_each_member's_sign": {"agree": 2, "disagree": 0}, "on_each_pair's_order": {"agree": 1, "disagree": 0}, "mean_difference": 0.07, "mean_absolute_difference_as_percent_of_the_mean_size": 2.7, "mean_absolute_difference_in_changes_between_members_as_percent_of_their_mean_size": 48.5}, "RPBE against r²SCAN+rVV10": {"on_each_member's_sign": {"agree": 2, "disagree": 0}, "on_each_pair's_order": {"agree": 1, "disagree": 0}, "mean_difference": 0.695, "mean_absolute_difference_as_percent_of_the_mean_size": 23.8, "mean_absolute_difference_in_changes_between_members_as_percent_of_their_mean_size": 15.2}}}]}